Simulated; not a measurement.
{"formula": "NiCuZnAl", "space_group": "F-43m", "property": "Bader charges", "method": {"name": "r²SCAN, with Bader's analysis of the density", "program": "our DFT code", "known_error": "In our tests on over 100 crystals, our DFT code's and VASP's mean charges of an element differed by 0.01 e in the median, and by about 0.3 e at most, in perchlorates, where our DFT code's match a calculation with all the electrons."}, "notes": ["A Bader charge is not an oxidation state: in a salt it's usually smaller, and in an alloy it also counts how the atoms share the space.", "Our own script averages the atoms' charges, and gives any maximum of the density on a bond between two like atoms of a non-metal or metalloid to those atoms.", "Electrons between the atoms, as in an electride, count as an atom's unless the density has a maximum there."], "structure": {"cell": {"a": 5.788}, "sites": [["Ni", "4a", 0, 0, 0], ["Cu", "4b", 0.5, 0.5, 0.5], ["Zn", "4c", 0.25, 0.25, 0.25], ["Al", "4d", 0.75, 0.75, 0.75]], "relaxed_in": "r²SCAN", "starting_structure": "a calculated one from the Open Quantum Materials Database"}, "values": {"mean_charges_e": {"Ni": -1.07, "Cu": -0.73, "Zn": 0.13, "Al": 1.67}, "mean_basin_volumes_Å3": {"Ni": 15.4, "Cu": 14.3, "Zn": 11.8, "Al": 6.9}}, "ground_state": {"method": "r²SCAN", "program": "our DFT code", "energy_above_hull_meV_per_atom": 67, "magnetic_order": "none"}, "run_times": {"this_property": ["Our DFT code, r²SCAN single point with Bader charges (4 atoms, 16×16×16 k-mesh): 25 s on 4 vCPUs (Intel Xeon)."]}}